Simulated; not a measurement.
{"formula": "Rb2LiSb", "space_group": "Cmcm", "property": "Bader charges", "method": {"name": "r²SCAN+rVV10, with Bader's analysis of the density", "program": "our DFT code", "known_error": "In our tests on over 100 crystals, our DFT code's and VASP's mean charges of an element differed by 0.01 e in the median, and by about 0.3 e at most, in perchlorates, where our DFT code's match a calculation with all the electrons."}, "notes": ["A Bader charge is not an oxidation state: in a salt it's usually smaller, and in an alloy it also counts how the atoms share the space.", "Our own script averages the atoms' charges, and gives any maximum of the density on a bond between two like atoms of a non-metal or metalloid to those atoms.", "The values leave out spin–orbit coupling.", "The remaining notes are on the crystal's structure and ground state.", "The gap in r²SCAN+rVV10 is typically 20 to 30% too narrow, by our tests."], "values": {"mean_charges_e": {"Rb": 0.71, "Li": 0.84, "Sb": -2.25}, "mean_basin_volumes_Å3": {"Rb": 33.8, "Li": 5.2, "Sb": 81.7}}, "structure": {"cell": {"a": 10.976, "b": 8.736, "c": 6.449}, "sites": [["Rb", "8g", 0.1672, 0.366, 0.25], ["Li", "4a", 0, 0, 0], ["Sb", "4c", 0, 0.7555, 0.25]], "relaxed_in": "r²SCAN+rVV10", "starting_structure": "a calculated one, made by putting other elements into a structure from the Materials Project or the Crystallography Open Database and relaxing it with the learned potential PET-OMat"}, "ground_state": {"method": "r²SCAN+rVV10", "program": "our DFT code", "energy_above_hull_meV_per_atom": 1, "magnetic_order": "none"}, "run_times": {"this_property": ["Our DFT code, r²SCAN+rVV10 single point with Bader charges (8 atoms, 144 k-points): 27 s on 4 vCPUs (Intel Xeon)."]}}